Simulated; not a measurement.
{"fragment": "Al(CH3)2Cl", "formula": "AlC2H6Cl", "covered_by": "(EtCp)*, 3 in the cell, or 1.9 a nm²", "abbreviations": {"EtCp": "ethylcyclopentadienyl, C7H9"}, "face": "CoAl(110)", "about": "Part of a network of reactions for the thermal atomic layer deposition of CoAl on itself. The slab was cut from the crystal at rev-vdW-DF2's lattice (a = 2.839 Å), and is 6.2 Å thick, with its lowest 50% of atoms held and Al and Co outermost. It's the face that NiAl and RhAl have lowest in rev-vdW-DF2, and its surface energy is 5% above that of CoAl's own lowest, (210), at the middle of the film's range of chemical potentials. In rev-vdW-DF2's tests of this slab with Cl, CO and an adatom, a finer k-mesh than the energies' moved an energy of adsorption by up to 0.02 eV (0.8%), a wider cell (where the site was the same) by 0.006 eV (0.3%), and more held layers by 0.04 eV (1.9%), where the percentages are of those energies' mean size. The clean slab has no moment in rev-vdW-DF2, but r²SCAN+rVV10 has a magnetic state that is 41 meV an atom lower, which isn't used.", "method": "Plane-wave PAW DFT in our DFT code. rev-vdW-DF2 made the structures and vibrations, from starts that learned potentials proposed, and r²SCAN+rVV10, optB88-vdW and RPBE are single points on those structures. optB88-vdW is close kin to rev-vdW-DF2, so their agreement shows little. RPBE has no dispersion, so it binds large fragments too weakly, to the slab and to each other. A star marks what is adsorbed. Energies are electronic, with no zero-point energy unless they say so. PET-MAD ran with D3 dispersion. The slab is Al56Co56, with its lowest 56 atoms held, in a cell of 1.60 nm² by 25 Å, with a dipole correction. Its k-mesh is 2×2 shifted for structures and 2×2 shifted for energies, which are extrapolated from a Gaussian smearing of 0.2 eV. Each energy had a search for lower electronic states. rev-vdW-DF2's also tested for a magnet, and the other methods have spin only where it found one. In a bond or a structure the slab's atoms are marked (s) and the layer's (l), and z is from the slab's highest atom under the layer alone. Atoms count as bonded within 1.22 times the sum of their covalent radii plus 0.1 Å, and hollows of different stacking aren't told apart. Wavenumbers are with the slab held still, so by the reduced mass the stretch of a bond to one of its atoms is too low, by up to about half where that atom is much the lighter. The layer is held still too, so the stretch of a heavy atom's bond to one of its light atoms can be several times too low. The layer's copies are spectators, and whatever the equation names is added to them. Every structure has that same count, which stay whole on the slab but are arranged anew, and its energy is taken against the layer alone, as its own search arranged it, which needn't be the lowest way. What is added can squeeze the spectators into the rest of a small cell, which can cost more than on a wide face at this coverage. Only a metal atom that is added, bare or in a complex, may bond to spectators, and not if one of its ligands is their like. Any other bond to one counts as another species, and so as another step. Whether such a layer would form, or last at a process's temperature, isn't tested here.", "the_layer_alone_in_rev-vdW-DF2": {"copies_by_their_bonds": {"C to 1 Al and 1 Co; C to 1 Co (×2)": 2, "C to 1 Al; C to 1 Al and 1 Co (×2); C to 1 Co (×2)": 1}}, "known_errors": ["Against 9 binding energies of H, O and small molecules on Ru, Rh and Ir, derived from measurements, the mean absolute error was 0.33 eV (29% of the mean size) in rev-vdW-DF2, 0.49 (43%) in r²SCAN+rVV10, 0.33 (29%) in optB88-vdW and 0.29 (25%) in RPBE. In rev-vdW-DF2, all of them were too strong. RPBE's error is mostly that of NH₃ and two alkanes, which it binds too weakly or not at all. In rev-vdW-DF2, 7 differences between them of over 0.2 eV (0.61 on average) were 25% off, and 100% had the right sign. So rev-vdW-DF2 missed our pass mark (0.2 eV and 25%, with differences under 50% off and 85% right in sign). Trends between faces are barely tested. No measured case had a halogen, a precursor or a large ligand, or was on Mo or a compound.", "In all 26 whole reactions that were checked against tabulated enthalpies (of metal halides, carbonyls and RuO₄), all four methods put the way from the gaseous precursor to the film too far uphill, by a mean 1.6 to 1.9 eV a molecule (47% to 57% of the mean size). Their spread doesn't show this error, and how it's shared among the steps is unknown.", "That check is of clean faces. Among spectators only two values were checked, water's binding among O on Ru and CO's barrier to burning among O on Rh (with 0.44 of a layer, against the measured 0.5), and the mean absolute error was 0.18 eV (20% of the mean size) in rev-vdW-DF2, 0.33 (37%) in r²SCAN+rVV10, 0.18 (21%) in optB88-vdW and 0.27 (30%) in RPBE. These are too few for a pass.", "A lower arrangement may exist. A fragment that is no step's reactant has seldom had such a start.", "Of 161 random states and tops on covered faces, a search twice as long from another seed found one lower by over 0.1 eV for 29 (18%), by 1.12 eV at most, and only a higher one for 25. It found one for 1 of the 2 that had none.", "In 14 random cases with no spin in the narrower cells, VASP's r²SCAN+rVV10 gave the saddles' heights over their two ends within 0.008 eV of this program's on average (1.0% of their mean size), and 0.04 eV at worst."], "search": "The learned potential PET-MAD relaxed 56 starts, and then 32 changes to the lowest. The starts brought the free molecule down onto the layer or into a hole in it, or took its poses from the clean face, so a lower form may lie behind a barrier. Some were set aside, as it broke up (7 starts). Another learned potential relaxed the lowest again. DFT relaxed 5 of the proposed structures.", "reaction": "Al(CH3)2Cl(g) → Al(CH3)2Cl*", "its_energy_eV": {"covered": {"rev-vdW-DF2": -1.59, "r²SCAN+rVV10": -1.83, "optB88-vdW": -1.63, "RPBE": -0.23, "range": "1.60 eV, 121% of their mean size (0.24 eV without RPBE)", "signs": "agree"}}, "in_rev-vdW-DF2": {"bonded": "Al to 1 Al and 1 Co; Cl to 1 Co", "bonds_to_the_slab_Å": {"Al1–Co(s)": [2.45], "Al1–Al(s)": [3.04], "Cl10–Co(s)": [2.33]}, "own_bonds_Å": {"Al1–C2": 1.99, "Al1–C6": 2.01, "Al1–Cl10": 2.43}, "bader_charge_e": -0.09, "bader_charges_e": {"Al1": 2.11, "C2": -0.67, "C6": -0.68, "Cl10": -0.71}, "work_function_eV": {"the_layer_alone": 3.83, "with_it": 4.09}, "wavenumbers_cm-1": "41 72 83 123 139 148 164 176 180 185 223 229 534 554 594 623 635 697 1142 1151 1388 1392 1394 1402 2890 2902 2957 2971 2973 2992", "to_the_nearest_spectators_Å": ["H9–H(l) 2.28", "H4–H(l) 2.32", "Cl10–H(l) 2.68"], "structure_Å": "Al1 0.00 0.00 2.18; C2 0.49 -1.54 3.35; H3 0.85 -1.18 4.32; H4 -0.41 -2.15 3.53; H5 1.26 -2.20 2.92; C6 -1.20 1.27 3.18; H7 -1.69 2.07 2.60; H8 -0.67 1.73 4.03; H9 -2.02 0.65 3.60; Cl10 2.10 1.23 2.25; Al(s) -0.53 1.92 -0.11; Co(s) -0.52 -0.51 -0.16; Co(s) 1.84 1.16 -0.07; H(l) -3.76 -0.58 2.80; H(l) -0.42 -4.17 2.40; H(l) 0.29 3.21 2.30"}, "notes": ["So that value says nothing of the layer's effect, and isn't given."], "doubts": ["Some of these results are doubtful; see the notes after them."], "notes_on_the_results": {"doubts": ["Al(CH3)2Cl* had the program's warning on its electronic state: unconfirmed nonmagnetic state.", "On PET-MAD 7 of 56 starts of Al(CH3)2Cl* broke up, so it may split where it reaches the slab, as most of those starts put it in a ready hole in the layer. Its state is only the lowest that stayed whole."]}, "run_times": ["a search for a fragment's layers with the learned potential PET-MAD (256 atoms): 7,300 s on 16 vCPUs (AMD EPYC).", "anneals by molecular dynamics, and relaxations with a learned potential, and not DFT (160 atoms): 130 s on one shared H100.", "relaxations with a learned potential, and not DFT, 2 runs (160 to 170 atoms): 2 to 3 s each on one shared H100.", "rev-vdW-DF2 relaxation of a slab in our DFT code, 9 runs (160 to 170 atoms): 248 to 1,066 s each on 16 vCPUs (AMD EPYC, Intel Xeon).", "rev-vdW-DF2 single point on a slab in our DFT code, with a search for lower electronic states, 8 runs (160 to 170 atoms): 56 to 2,451 s each on 16 vCPUs (AMD EPYC).", "a search for a fragment's poses with the learned potential PET-MAD (122 atoms): 1,400 s on 16 vCPUs (AMD EPYC).", "a search for a fragment's poses among spectators with the learned potential PET-MAD, 2 runs (170 atoms): 1,372 to 2,668 s each on 16 vCPUs (AMD EPYC, Intel Xeon).", "r²SCAN+rVV10 single point on a slab in our DFT code, with a search for lower electronic states, 4 runs (160 to 170 atoms): 139 to 502 s each on 16 vCPUs (AMD EPYC, Intel Xeon).", "optB88-vdW single point on a slab in our DFT code, with a search for lower electronic states, 4 runs (160 to 170 atoms): 44 to 104 s each on 16 vCPUs (AMD EPYC).", "RPBE single point on a slab in our DFT code, with a search for lower electronic states, 4 runs (160 to 170 atoms): 50 to 82 s each on 16 vCPUs (AMD EPYC).", "rev-vdW-DF2 force constants of an adsorbate by finite differences in our DFT code, 2 runs (170 atoms): 1,236 to 1,484 s each on 16 vCPUs (AMD EPYC).", "rev-vdW-DF2 relaxation with a molecule's height held in our DFT code, with the learned potential PET-MAD choosing the steps, 2 runs (170 atoms): 168 to 643 s each on 16 vCPUs (AMD EPYC)."]}